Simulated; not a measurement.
{"formula": "ZnGaAl4", "space_group": "Cmcm", "property": "plasma frequency and Fermi velocity", "method": {"name": "r²SCAN", "program": "The DFT code and BoltzTraP2 26.3.1", "known_error": "In our tests on 28 metals, its plasma frequencies missed the measured ones by 13% in the median and were mostly too high, most of all in the magnets Fe and FeSn, at 1.7 and 2.6 times the measured."}, "notes": ["BoltzTraP2 interpolated the bands from 8795 irreducible k-points. The sums over the Fermi surface are at 300 K, without spin–orbit coupling. The plasma frequency is Drude's, unscreened. All electrons are taken to have one mean free path λ, which isn't calculated. Correlations that make electrons heavier are left out."], "structure": {"cell": {"a": 3.888, "b": 18.832, "c": 5.545}, "sites": [["Zn", "4c", 0, 0.4239, 0.25], ["Ga", "4c", 0, 0.7254, 0.25], ["Al", "4a", 0, 0, 0], ["Al", "4c", 0, 0.5772, 0.25], ["Al", "8f", 0, 0.1534, 0.5036]], "relaxed_in": "r²SCAN", "starting_structure": "a calculated one from the Alexandria database"}, "values": {"plasma_frequency_eV": 8.4, "rms_fermi_velocity_1e5_m_per_s": 11.2, "resistivity_times_mean_free_path_1e-16_ohm_m2": 8.17, "lowest_plasma_frequency_eV": 8.17, "highest_plasma_frequency_eV": 8.69, "resistivity_times_mean_free_path_along_best_axis_1e-16_ohm_m2": 7.57, "resistivity_times_mean_free_path_along_worst_axis_1e-16_ohm_m2": 8.55}, "ground_state": {"method": "r²SCAN", "program": "dft", "energy_above_hull_meV_per_atom": 90, "magnetic_order": "none"}, "notes_on_the_results": {"notes": ["The plasma frequency is 8.69 eV along b, 8.34 along c and 8.17 along a, with a root mean square of 8.40. On their own k-mesh, these sums have 0.36 states per eV and atom at the Fermi level.", "The resistivity times λ is 7.57 × 10⁻¹⁶ Ω m² along b, 8.45 along c and 8.55 along a, with a harmonic mean of 8.17."]}, "run_times": {"this_property": ["r²SCAN single point with band energies, 16 runs (12 atoms, 240 k-points): from 4 s (bands at 81 k-points) to 2.0 min (bands at 1,759 k-points) on 16 vCPUs, summing to 5.9 min.", "BoltzTraP2, band interpolation and Boltzmann transport, 4 runs (12 atoms, 10 bands): from 10 s (81 irreducible k-points) to 18 s (465 irreducible k-points) on 4 vCPUs (AMD EPYC), summing to 57 s.", "BoltzTraP2, band interpolation and Boltzmann transport, 2 runs (12 atoms, 10 bands): 42 s (3,204 irreducible k-points) and 4.2 min (8,795 irreducible k-points) on 32 vCPUs (AMD EPYC).", "Together these used 4.2 vCPU-hours."]}}